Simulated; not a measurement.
{"formula": "GeSiS3", "space_group": "P2_1/c", "property": "band gap under pressure", "method": {"name": "r²SCAN+rVV10, from cells of slightly less and more volume with the shape and atoms relaxed, at 0 K", "program": "dft", "known_error": "In our tests of r²SCAN on nine mostly stiff crystals without moments, the gap's dE/d ln V was on average 1.0 eV from the measured one and its dE/dP 7 meV per GPa, though a soft crystal's error per GPa can be many times that."}, "notes": ["Its molecules, chains or layers are only weakly bound to one another, so the modulus, and any slope per GPa, is rough.", "The remaining notes are on the crystal's structure and ground state.", "The gap in r²SCAN+rVV10 is typically 20 to 30% too narrow, by our tests."], "structure": {"cell": {"a": 7.05, "b": 10.491, "c": 6.562, "beta": 107.14}, "sites": [["Ge", "4e", 0.1244, 0.0429, 0.2774], ["Si", "4e", 0.3083, 0.7245, 0.4861], ["S", "4e", 0.0492, 0.664, 0.9], ["S", "4e", 0.2169, 0.5296, 0.4398], ["S", "4e", 0.5084, 0.7355, 0.8039]], "relaxed_in": "r²SCAN+rVV10", "starting_structure": "a calculated one from the Alexandria database"}, "values": {"gap_slope_with_pressure_meV_per_GPa": -183, "gap_slope_with_log_volume_eV": 3.26, "least_direct_gap_slope_with_log_volume_eV": 3.32, "hydrostatic_bulk_modulus_GPa": 17.8}, "ground_state": {"method": "r²SCAN+rVV10", "program": "dft", "energy_above_hull_meV_per_atom": 26, "band_gap_eV": 2.33, "magnetic_order": "none"}, "notes_on_the_results": {"notes": ["With 2% less and more volume (steps of 0.02 in ln V), and the shape and atoms relaxed, the pressure changes by +0.39 and −0.33 GPa, which is a bulk modulus of 17.8 GPa. Each 1% of volume changes a by 0.39%, b by 0.53% and c by 0.10%, and the angles too.", "The r²SCAN+rVV10 gap changes by −64 meV when squeezed and by +66 meV when stretched, so dE/d ln V is 3.26 eV and dE/dP is −182.9 meV per GPa.", "The least direct gap changes by −66 meV when squeezed and by +67 meV when stretched, so its dE/d ln V is 3.32 eV and its dE/dP is −186.3 meV per GPa."]}, "run_times": {"this_property": ["r²SCAN+rVV10 relaxation in a fixed cell, 9 runs (20 atoms, 90 k-points): from 14 s (1 step) to 39 s (6 steps) on 16 vCPUs (AMD EPYC), summing to 4.0 min.", "r²SCAN+rVV10 single point with band energies, 3 runs (20 atoms, 24 k-points, bands at 36 k-points): 8 to 10 s each on 16 vCPUs (AMD EPYC), summing to 27 s.", "Together these used 71 vCPU-minutes."]}}